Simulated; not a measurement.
{"defect": "In in place of Hf", "place": "5.7 Å into the amorphous HfO₂ from interface 1, amorphous InGa₃Zn₂O₈ under amorphous HfO₂", "stack": "amorphous HfO₂ on amorphous InGa₃Zn₂O₈", "series": ["In on the Hf site of amorphous HfO₂ in a stack of amorphous HfO₂ on amorphous InGa₃Zn₂O₈, by its depth at interface 1, amorphous InGa₃Zn₂O₈ under amorphous HfO₂"], "model": "The clean cell has 260 atoms and is 11.0 × 11.0 Å in the plane. It repeats 14 Å of amorphous InGa₃Zn₂O₈ and 12 Å of amorphous HfO₂, with no vacuum. The periodic stack has 14 Å of amorphous InGa₃Zn₂O₈ and 12 Å of amorphous HfO₂, with two abrupt interfaces and no hydrogen. Both glasses were melted and quenched together, with walls to keep their cations from mixing, on the learned potential NEP89, and then annealed on the learned potential PET-MAD, while a restraint kept the layers from polarising along the normal. This one was chosen from 8 that r²SCAN relaxed, by their energies, gaps, built-in fields and odd coordinations. It was quenched as InGaZnO₄, and Ga then replaced half of the In, evenly in depth and on the sites with fewer neighbours. r²SCAN aged it by keeping whichever of 601 local disturbances lowered it, and relaxed its atoms and its period at a fixed area. The glass rearranged on that replacement, with atoms moving by up to 2.3 Å, so a site may have other neighbours than in the InGaZnO₄ stack. It is one model of many possible local structures.", "method": "Plane-wave PAW DFT in our DFT code, with waves that fade out about a cutoff of 510 eV and end at 561, the one k-point (¼, ¼, ¼) and 0.01 eV of Gaussian smearing. The meta-GGA r²SCAN and the screened hybrid HSE06 each relaxed all the atoms, at a fixed lattice. The learned potential PET-MAD, which knows no charge, relaxed 42 starts near this site and proposed 11 forms. Rough neutral single points, and then the relaxed states' orbitals, suggested which charges could be stable with the Fermi level between about 0.3 and 4.5 eV on HSE06's scale below. No charge past ±4 was tried, nor past ±2 in a cell that differs from the clean one only by an O atom or an added H. r²SCAN relaxed the likeliest forms, and some that were built by rule, with the charge +1, 0 or −1. In each charge that it held, it also relaxed any new form among the lowest two that another learned potential found from those forms and 32 or more distortions. That search had two rounds, whose starts and forms are counted together, repeats included. The second had more and other distortions, and handed up to twice as many forms to r²SCAN. HSE06 relaxed the lowest of them and further starts, with the charge +1, 0 or −1. Each charge's lowest state was then solved again, in every functional, with a free spin and a search for lower electronic states. A charge counts only if it stays at the defect. Its periodic images are removed by this study's own solution of Komsa and Pasquarello's model, with a Gaussian charge and a fitted dipole between layers of calculated permittivity, lined up at the far atoms. As a check, HSE06 relaxed each state again in a cell of twice the area, without that search. A layer's band edges are calculated apart, in the same functional on a k-mesh, and lined up by the potential at its inner atoms. They are the bulk material's, and lack a thin layer's confinement, though a monolayer's are those of the lone sheet. A crystal's have r²SCAN's shift from spin–orbit coupling, which nothing else has, and a glass's lie in the tails of its bands. No energy has vibrations or temperature.", "known_errors": "Against 10 measured levels of dangling bonds at Si and SiC under SiO₂, HSE06 was 0.58 eV off on average (28% of the gap). That failed our check, as it did no better between like cases than predicting no change. On Si its +1/0 levels were on average 0.31 eV too low (28%), and its 0/−1 levels 0.13 eV too high (12%). On SiC those of a C adatom over a second-layer C, which may not be the measured centre, were 2.01 eV too high (62%). Against 46 measured levels of main-group defects in bulk crystals, placed in the middle of such stacks' channels, HSE06 gave a value for 43, and was 0.13 eV off on average (7% of the gap). That missed our marks, but beat predicting no change between like cases. Against 24 measured levels of transition metals placed likewise, HSE06 was 0.18 eV off on average (13% of the gap). That passed our check. Against 9 measured levels in insulators, which are less surely assigned, HSE06 gave a value for 7, and was 0.54 eV off on average (8% of the insulator's calculated gap), mostly too low. That missed our marks, but beat predicting no change between like cases. Against 36 measured valence offsets at insulators, HSE06 was 0.73 eV off on average (36% of their size), mostly too low. That missed our marks, but beat predicting no change between like cases. HSE06's isotropic hyperfine couplings were a median of 22% from 9 measured ones. That missed our marks, but beat predicting no change between like cases. A 4×4 k-mesh moved r²SCAN's formation energies of seven defects by up to 0.03 eV (about 1%) in a stack on Si that is 12 Å wide, and a Si vacancy's by 0.18 eV (about 5%) in one of 11 Å. The search for forms had one round unless the method says two, and it can miss a lower one, above all in a glass. After one round, a harder search put some charge over 0.1 eV lower in r²SCAN in 18 of 70 random defects, by 0.55 eV on average (19% of those formation energies) and up to 1.3. After two, a third round did so in 8 of 50 others, by 0.47 eV on average (23% of those formation energies) and up to 1.0. A state with fewer than two unpaired electrons had our DFT code's light search for lower electronic states, and its standard one lowered none of 180 such states. In 139 defects, VASP's r²SCAN levels on the same structures differed by 0.02 eV on average (0.8% of the first layer's HSE06 gap).", "notes": ["In HSE06's charge +1 the stack's own anions have bonded to each other (O64–O239), which takes two holes. A level that makes such a bond may be the stack's own, and the search reaches it beside only some defects.", "The defect may have further levels in its own layer's wider gap, since a charge whose orbital lies in the bands of amorphous InGa₃Zn₂O₈ can't be kept on it here.", "A level within about 1 eV of an edge of amorphous HfO₂ may be that of a carrier which the glass traps by itself, beside the defect.", "In HSE06 the valence band of amorphous HfO₂ reaches into the gap of amorphous InGa₃Zn₂O₈, to 0.52 eV, so a level or a Fermi level under that lies in that band."], "conventions": "Edges, levels and orbitals count from each functional's own valence edge of amorphous InGa₃Zn₂O₈, where that layer comes nearest to the defect. A formation energy has the Fermi level there, and exchanges atoms with tetragonal In and hcp Hf. A solid element has its r²SCAN structure, a dense k-mesh, and no spin unless it's Cr, Mn, Fe, Co or Ni. A hybrid's energy for a metal is a doubtful zero, as the program often warned there of an unstable state, and its search lowered Co and Ni by 0.1 to 0.3 eV an atom. Atoms keep their numbers in the clean stack. The near atoms' places count from the defect's centre, with z across the layers. Each is at its periodic image nearest that, so a bond may cross the cell's edge. An IAO charge is an atom's charge in our DFT code's intrinsic atomic orbitals. A distortion includes any shift of whole layers against each other, which so small a cell can exaggerate.", "the_site_in_the_clean_stack_in_HSE06": {"atoms": [{"atom": "Hf180", "bonds_angstrom": ["O 2.092", "O 2.095", "O 2.105", "O 2.156", "O 2.183", "O 2.296", "O 2.305"], "iao_charge": 1.6}]}, "band_edges_eV": {"HSE06": {"amorphous InGa₃Zn₂O₈": {"valence": 0.0, "conduction": 2.86}, "amorphous HfO₂": {"valence": 0.52, "conduction": 6.08}}, "HISS": {"amorphous InGa₃Zn₂O₈": {"valence": 0.0, "conduction": 3.81}, "amorphous HfO₂": {"valence": 0.57, "conduction": 6.93}}, "TASK": {"amorphous InGa₃Zn₂O₈": {"valence": 0.0, "conduction": 2.71}, "amorphous HfO₂": {"valence": 0.37, "conduction": 5.69}}, "r²SCAN": {"amorphous InGa₃Zn₂O₈": {"valence": 0.0, "conduction": 1.71}, "amorphous HfO₂": {"valence": 0.4, "conduction": 4.84}}}, "lowest held charges as the Fermi level rises through the gap of amorphous InGa₃Zn₂O₈": {"HSE06": ["+1", "−1"], "HISS": ["+1", "−1"], "TASK": ["+1", "−1"], "r²SCAN": ["+1", "−1"]}, "charge_transition_levels": [{"charges": "+1/0", "eV": {"HSE06": 2.12, "HISS": 2.77, "TASK": 0.84, "r²SCAN": 0.9}, "against amorphous InGa₃Zn₂O₈": {"in the gap": ["HSE06", "HISS", "TASK", "r²SCAN"]}, "in_HSE06": {"both_charges_can_be_the_lowest": false, "mass_weighted_distortion_angstrom_root_u": 12.6, "note": "The two charges differ in their bonds, so the distortion and any relaxation energy include that rebonding, which may have a barrier.", "from the edges of amorphous InGa₃Zn₂O₈, eV": {"over_valence": 2.12, "under_conduction": 0.74}, "from the edges of amorphous HfO₂, eV": {"over_valence": 1.6, "under_conduction": 3.95}, "eV in a cell of twice the area": 2.21}}, {"charges": "+1/−1", "eV": {"HSE06": 1.67, "HISS": 2.18, "TASK": 0.63, "r²SCAN": 0.71}, "against amorphous InGa₃Zn₂O₈": {"in the gap": ["HSE06", "HISS", "TASK", "r²SCAN"]}, "in_HSE06": {"both_charges_can_be_the_lowest": true, "mass_weighted_distortion_angstrom_root_u": 13.5, "note": "The two charges differ in their bonds, so the distortion and any relaxation energy include that rebonding, which may have a barrier.", "from the edges of amorphous InGa₃Zn₂O₈, eV": {"over_valence": 1.67, "under_conduction": 1.19}, "from the edges of amorphous HfO₂, eV": {"over_valence": 1.15, "under_conduction": 4.4}, "eV in a cell of twice the area": 1.72}}, {"charges": "0/−1", "eV": {"HSE06": 1.22, "HISS": 1.59, "TASK": 0.43, "r²SCAN": 0.52}, "against amorphous InGa₃Zn₂O₈": {"in the gap": ["HSE06", "HISS", "TASK", "r²SCAN"]}, "in_HSE06": {"both_charges_can_be_the_lowest": false, "mass_weighted_distortion_angstrom_root_u": 10.6, "note": "The two charges differ in their bonds, so the distortion and any relaxation energy include that rebonding, which may have a barrier.", "from the edges of amorphous InGa₃Zn₂O₈, eV": {"over_valence": 1.22, "under_conduction": 1.64}, "from the edges of amorphous HfO₂, eV": {"over_valence": 0.7, "under_conduction": 4.86}, "at the fixed atoms of charge 0": {"vertical_level_eV": 2.92, "relaxation_energy_eV": 1.7}, "eV in a cell of twice the area": 1.24}}], "U = E(q+1) + E(q−1) − 2E(q), in eV, by q": {"0": {"HSE06": -0.91, "HISS": -1.18, "TASK": -0.41, "r²SCAN": -0.38}}, "charge_states": [{"charge": "+1", "formation_energy_eV": {"HSE06": 6.12, "HISS": 5.83, "r²SCAN": 6.99}, "in_HSE06": {"net_spin_moment_mu_B": 0, "atoms": [{"atom": "In261", "bonds_angstrom": {"O87": 2.129, "O246": 2.135, "O199": 2.149, "O239": 2.173, "O92": 2.187, "O139": 2.196}, "iao_charge": 1.21}, {"atom": "O109", "bonds_angstrom": {"Hf171": 1.953, "Zn60": 1.961, "Hf170": 2.094}, "bond_angles_degrees": [94.5, 130.6, 133.8], "iao_charge": -0.91, "iao_charge_in_the_clean_stack": -0.94}, {"atom": "Hf147", "bonds_angstrom": {"O91": 1.938, "O63": 1.966, "O242": 2.02, "O89": 2.086, "O259": 2.149}, "iao_charge": 1.53, "iao_charge_in_the_clean_stack": 1.51}, {"atom": "Hf168", "bonds_angstrom": {"O190": 1.975, "O120": 2.011, "O255": 2.023, "O73": 2.055, "O248": 2.095}, "iao_charge": 1.56, "iao_charge_in_the_clean_stack": 1.54}, {"atom": "O239", "bonds_angstrom": {"O64": 1.464, "Hf146": 2.163, "In261": 2.173}, "bond_angles_degrees": [69.6, 105.6, 154.7], "iao_charge": -0.44, "iao_charge_in_the_clean_stack": -0.78}], "new_bonds_angstrom": {"O64–Hf173": 2.57, "O64–O239": 1.46, "O87–In261": 2.13, "O89–Hf174": 2.81, "O92–In261": 2.19, "O139–In261": 2.2, "O199–In261": 2.15, "O239–In261": 2.17, "O246–In261": 2.14}, "broken_bonds_angstrom": {"O109–Hf147": 3.22, "Hf168–O239": 3.45}, "largest_move_of_a_host_atom_angstrom": {"within 5 Å": 1.29, "beyond": 0.4}, "included_correction_for_periodic_images_eV": -0.02, "near_atoms_angstrom": {"In261": [-0.1, 0.09, 0.2], "O239": [-0.32, -1.51, -1.26], "O87": [1.9, -0.39, 0.76], "O139": [-0.55, 1.18, -1.65], "O199": [-0.3, -1.23, 1.89], "O92": [0.39, 2.19, 0.53], "O246": [-1.97, 0.98, 0.73], "O64": [-1.65, -1.33, -1.85], "Hf167": [-1.27, 2.81, -0.5], "Hf142": [1.64, -1.47, 2.53], "O217": [-2.99, -1.68, 0.67], "Hf177": [3.54, 0.32, -0.09], "O255": [3.13, -0.76, -1.81], "Hf173": [-1.79, 0.87, -3.17], "O243": [-3.02, 1.75, -1.47], "O252": [3.05, 1.72, -1.48], "O247": [-0.34, 2.11, 3.19], "Hf175": [-2.1, -1.99, 2.53], "Hf146": [-0.39, -2.35, -3.25], "Hf168": [2.88, -2.76, -1.64], "O120": [3.6, -2.7, 0.24], "O73": [1.52, -2.92, -3.18], "O248": [1.69, -4.22, -0.72], "Hf170": [3.43, 0.74, -3.25], "O89": [-3.33, 2.54, -3.86], "Hf171": [-4.77, -1.64, -3.26], "O190": [4.6, -3.02, -2.56], "O109": [4.82, -0.58, -4.09], "O242": [5.1, 1.89, -3.6], "Zn60": [3.95, -0.62, -5.85], "Hf147": [-4.78, 2.07, -5.28], "O63": [-3.61, 1.0, -6.44], "O259": [4.6, 1.25, -6.44], "O91": [-5.28, 3.77, -6.06]}}, "change of HSE06's formation energy in a cell of twice the area, eV": -0.06, "higher_forms_without_the_electronic_search": {"HSE06": [{"eV_higher": 0.23, "net_spin_moment_mu_B": 0, "new_bonds_angstrom": {"O64–O136": 1.46, "O64–Hf173": 2.22, "O87–In261": 2.17, "O92–In261": 2.26, "O139–In261": 2.17, "O199–In261": 2.15, "O239–In261": 2.18, "O246–In261": 2.22}, "broken_bonds_angstrom": {"Hf154–O217": 3.06}}], "r²SCAN": [{"eV_higher": 0.17, "net_spin_moment_mu_B": 0, "new_bonds_angstrom": {"O64–O136": 1.5, "O64–Hf173": 2.24, "O87–In261": 2.18, "O92–In261": 2.26, "O139–In261": 2.18, "O199–In261": 2.16, "O239–In261": 2.19, "O246–In261": 2.21}, "broken_bonds_angstrom": {"Hf154–O217": 3.03}}, {"eV_higher": 0.44, "net_spin_moment_mu_B": 0, "new_bonds_angstrom": {"O64–Hf173": 2.19, "O64–In261": 2.41, "O87–In261": 2.21, "O89–Hf174": 2.4, "O92–O246": 1.48, "O139–In261": 2.15, "Hf166–O184": 2.34, "O199–In261": 2.13, "O239–In261": 2.08, "O246–In261": 2.26}, "broken_bonds_angstrom": {"O109–Hf147": 2.94, "Hf154–O217": 3.07, "Hf160–O246": 3.51}}, {"eV_higher": 0.6, "net_spin_moment_mu_B": 0, "new_bonds_angstrom": {"O64–Hf173": 2.18, "O87–O239": 1.5, "O89–Hf174": 2.35, "O92–In261": 2.23, "O139–In261": 2.09, "O199–In261": 2.09, "O239–In261": 2.15, "O246–In261": 2.11}, "broken_bonds_angstrom": {"O89–Hf173": 3.06, "O109–Hf147": 3.23, "Hf146–O239": 3.55, "Hf154–O217": 3.01}}, {"eV_higher": 0.72, "net_spin_moment_mu_B": 0, "new_bonds_angstrom": {"O64–Hf173": 2.11, "O64–In261": 2.32, "O87–In261": 2.26, "O89–Hf174": 2.35, "O92–O139": 1.47, "O139–In261": 2.18, "O199–In261": 2.08, "O239–In261": 2.13, "O246–In261": 2.24}, "broken_bonds_angstrom": {"O109–Hf147": 3.02, "O139–Hf173": 3.27, "Hf154–O217": 2.87, "Hf177–O232": 2.96}}, {"eV_higher": 1.23, "net_spin_moment_mu_B": 0, "new_bonds_angstrom": {"O64–Hf173": 2.2, "O64–In261": 2.35, "O87–O92": 1.48, "O89–Hf174": 2.3, "O92–In261": 2.24, "O139–In261": 2.16, "Hf166–O221": 2.26, "O199–In261": 2.11, "O239–In261": 2.11, "O246–In261": 2.23}, "broken_bonds_angstrom": {"O89–Hf173": 3.05, "O92–Hf167": 3.27, "O109–Hf147": 3.17, "Hf154–O217": 2.95, "Hf176–O221": 3.19}}]}}, {"charge": "0", "formation_energy_eV": {"HSE06": 8.24, "HISS": 8.6, "r²SCAN": 7.89}, "in_HSE06": {"net_spin_moment_mu_B": 1, "atoms": [{"atom": "In261", "bonds_angstrom": {"O139": 2.144, "O199": 2.156, "O239": 2.173, "O87": 2.174, "O246": 2.243, "O92": 2.279}, "iao_charge": 1.2}, {"atom": "O64", "bonds_angstrom": {"Hf146": 2.152, "Hf173": 2.29, "Hf159": 2.359}, "bond_angles_degrees": [99.1, 100.7, 157.0], "iao_charge": -0.57, "iao_charge_in_the_clean_stack": -0.82}, {"atom": "O136", "bonds_angstrom": {"Zn55": 1.963, "Hf173": 2.067, "Hf171": 2.207}, "bond_angles_degrees": [105.7, 111.4, 142.4], "iao_charge": -0.82, "iao_charge_in_the_clean_stack": -0.93}, {"atom": "Hf154", "bonds_angstrom": {"O241": 2.035, "O120": 2.043, "O140": 2.102, "O205": 2.112, "O71": 2.175, "O200": 2.192}, "iao_charge": 1.56, "iao_charge_in_the_clean_stack": 1.57}, {"atom": "O217", "bonds_angstrom": {"Hf159": 2.073, "Hf175": 2.105, "Hf160": 2.316}, "bond_angles_degrees": [114.6, 122.5, 122.7], "iao_charge": -0.8, "iao_charge_in_the_clean_stack": -0.81}], "new_bonds_angstrom": {"O64–Hf173": 2.29, "O87–In261": 2.17, "O92–In261": 2.28, "O139–In261": 2.14, "O199–In261": 2.16, "O239–In261": 2.17, "O246–In261": 2.24}, "broken_bonds_angstrom": {"Hf154–O217": 2.9}, "largest_move_of_a_host_atom_angstrom": {"within 5 Å": 0.77, "beyond": 0.21}, "hirshfeld_spins": {"O64": 0.59, "O136": 0.3}, "hyperfine_couplings_MHz": [{"atom": "O64", "isotope": "O-17", "isotropic": -62.0, "principal_values": [-262.8, 37.8, 39.0]}, {"atom": "O136", "isotope": "O-17", "isotropic": -57.0, "principal_values": [-165.7, -3.1, -2.0]}, {"atom": "In261", "isotope": "In-115", "isotropic": -19.8, "principal_values": [-20.6, -19.7, -19.2]}, {"atom": "O239", "isotope": "O-17", "isotropic": -8.8, "principal_values": [-20.1, -3.3, -3.1]}], "localised_orbitals": [{"eV": 2.7, "spin": "down", "filling": 0.0, "share_on_the_near_atoms": 0.6, "largest_shares": {"O64": 0.53, "O136": 0.27}}], "included_correction_for_periodic_images_eV": 0.0, "near_atoms_angstrom": {"In261": [0.0, 0.0, 0.0], "O139": [-0.56, 1.17, -1.71], "O199": [-0.28, -1.24, 1.74], "O239": [0.7, -1.48, -1.43], "O87": [2.0, -0.3, 0.79], "O246": [-1.9, 0.97, 0.69], "O92": [0.42, 2.19, 0.49], "O64": [-1.94, -1.19, -2.09], "Hf167": [-1.25, 2.8, -0.52], "Hf142": [1.64, -1.43, 2.5], "O217": [-2.94, -1.61, 0.59], "Hf177": [3.62, 0.42, -0.12], "Hf173": [-1.87, 0.83, -3.16], "Hf175": [-2.07, -1.97, 2.47], "O252": [3.0, 1.81, -1.49], "O243": [-3.05, 1.79, -1.44], "O247": [-0.3, 2.12, 3.19], "Hf146": [-0.36, -2.24, -3.11], "Hf160": [-3.83, 0.45, -0.01], "Hf159": [-2.91, -3.01, -0.94], "O120": [3.55, -2.67, 0.21], "O200": [3.8, -1.61, 2.63], "O136": [-3.27, -0.55, -3.8], "O241": [5.28, -0.3, 0.84], "O205": [-4.21, -2.61, 2.67], "Hf154": [5.31, -2.3, 1.19], "O140": [-4.88, -3.52, -0.32], "Hf171": [-5.06, -1.66, -3.13], "Zn55": [-3.12, -0.9, -5.72], "O71": [4.84, -4.29, 1.94]}}, "change of HSE06's formation energy in a cell of twice the area, eV": 0.02}, {"charge": "−1", "formation_energy_eV": {"HSE06": 9.46, "HISS": 10.18, "r²SCAN": 8.41}, "in_HSE06": {"net_spin_moment_mu_B": 0, "atoms": [{"atom": "In261", "bonds_angstrom": {"O139": 2.102, "O199": 2.135, "O239": 2.166, "O87": 2.172, "O246": 2.304, "O92": 2.331}, "iao_charge": 1.21}, {"atom": "O89", "bonds_angstrom": {"Hf147": 2.064, "Hf172": 2.137, "Hf174": 2.375}, "bond_angles_degrees": [97.5, 128.5, 133.5], "iao_charge": -0.82, "iao_charge_in_the_clean_stack": -0.81}, {"atom": "Hf173", "bonds_angstrom": {"O139": 2.006, "O136": 2.065, "O229": 2.103, "O64": 2.123, "O210": 2.137, "O243": 2.315}, "iao_charge": 1.55, "iao_charge_in_the_clean_stack": 1.55}, {"atom": "O109", "bonds_angstrom": {"Zn60": 1.924, "Hf171": 1.952, "Hf170": 2.096}, "bond_angles_degrees": [96.8, 120.9, 138.7], "iao_charge": -0.92, "iao_charge_in_the_clean_stack": -0.94}, {"atom": "Hf147", "bonds_angstrom": {"O63": 1.971, "O91": 1.971, "O242": 2.017, "O89": 2.064, "O259": 2.221, "O136": 2.754}, "iao_charge": 1.53, "iao_charge_in_the_clean_stack": 1.51}], "new_bonds_angstrom": {"O64–Hf173": 2.12, "O87–In261": 2.17, "O89–Hf174": 2.37, "O92–In261": 2.33, "O136–Hf147": 2.75, "O139–In261": 2.1, "O199–In261": 2.14, "O239–In261": 2.17, "O246–In261": 2.3}, "broken_bonds_angstrom": {"O89–Hf173": 2.93, "O109–Hf147": 3.11}, "largest_move_of_a_host_atom_angstrom": {"within 5 Å": 0.61, "beyond": 0.47}, "included_correction_for_periodic_images_eV": 0.08, "near_atoms_angstrom": {"In261": [0.02, -0.1, -0.01], "O139": [-0.5, 1.11, -1.65], "O199": [-0.28, -1.29, 1.73], "O87": [2.01, -0.3, 0.83], "O92": [0.43, 2.13, 0.52], "O246": [-1.92, 0.94, 0.69], "O239": [0.81, -1.55, -1.41], "O64": [-1.82, -1.34, -2.0], "Hf167": [-1.24, 2.71, -0.49], "Hf142": [1.66, -1.45, 2.5], "O217": [-3.0, -1.62, 0.63], "Hf173": [-1.78, 0.5, -3.07], "Hf177": [3.61, 0.39, -0.1], "O243": [-3.02, 1.69, -1.52], "Hf175": [-2.08, -2.0, 2.47], "O252": [3.05, 1.78, -1.49], "O247": [-0.3, 2.11, 3.19], "O229": [-0.37, -0.61, -4.17], "Hf170": [3.43, 0.75, -3.26], "O210": [-0.8, 1.79, -4.46], "O136": [-3.51, -0.18, -3.98], "Hf174": [-1.19, 3.74, -4.18], "O89": [-3.36, 2.82, -3.9], "Hf172": [-4.64, 2.92, -2.18], "Hf171": [-4.97, -1.64, -3.2], "O109": [4.76, -0.56, -4.22], "O242": [5.15, 1.84, -3.53], "Zn60": [3.83, -0.63, -5.9], "Hf147": [-4.72, 1.97, -5.2], "O63": [-3.6, 0.99, -6.49], "O259": [4.6, 1.21, -6.44], "O91": [-5.3, 3.68, -6.0]}}, "change of HSE06's formation energy in a cell of twice the area, eV": 0.04, "higher_forms_without_the_electronic_search": {"r²SCAN": [{"eV_higher": 0.47, "net_spin_moment_mu_B": 0, "new_bonds_angstrom": {"O64–Hf173": 2.21, "O87–In261": 2.19, "O89–Hf174": 2.27, "O92–In261": 2.31, "O139–In261": 2.11, "Hf171–O255": 2.29, "Hf177–O239": 2.26, "O199–In261": 2.13, "O239–In261": 2.24, "O246–In261": 2.28}, "broken_bonds_angstrom": {"O89–Hf173": 2.97, "Hf146–O239": 3.33, "Hf177–O232": 2.97}}]}}], "to_add_to_HSE06's_formation_energies_eV": {"with Hf from amorphous HfO₂ that is in equilibrium with the element O": -10.39}, "agreement_of_the_functionals": {"formation_energies_of_one_sign": "3 of 3"}, "run_times": ["r²SCAN relaxation in our DFT code, 5 runs (260 atoms): 171 to 957 s each on 16 vCPUs (AMD EPYC, Intel Xeon).", "search of the defect's forms with the learned potential PET-MAD, 2 runs (260 atoms): 180 to 204 s each on 16 vCPUs (AMD EPYC, Intel Xeon).", "r²SCAN single point with a search for lower states in our DFT code (260 atoms): 201 s on 32 vCPUs (AMD EPYC).", "r²SCAN rough single points on the proposed forms in our DFT code, 4 runs (260 atoms): 59 to 477 s each on 16 vCPUs (AMD EPYC, AMD EPYC 9755).", "r²SCAN relaxation in our DFT code, 16 runs (260 atoms): 14 to 55 s each on one H100.", "relaxations with a learned potential, and not DFT, 3 runs (260 atoms): 4 to 9 s each on one shared H100.", "r²SCAN single point with a search for lower states in our DFT code, 3 runs (260 atoms): 19 to 21 s each on one H100.", "HSE06 relaxation in our DFT code (260 atoms): 405 s on 32 vCPUs (AMD EPYC).", "HSE06 single point with a search for lower states in our DFT code (260 atoms): 1,134 s on 32 vCPUs (AMD EPYC).", "HSE06 relaxation in our DFT code, 7 runs (260 to 520 atoms): 24 to 140 s each on one H100.", "HSE06 single point with a search for lower states in our DFT code, 4 runs (260 atoms): 61 to 69 s each on one H100.", "HISS single point with a search for lower states in our DFT code, 3 runs (260 atoms): 81 to 92 s each on one H100.", "HISS single point with a search for lower states in our DFT code (260 atoms): 1,857 s on 32 vCPUs (Intel Xeon).", "TASK single point with a search for lower states in our DFT code, 3 runs (260 atoms): 20 to 23 s each on one H100.", "TASK single point with a search for lower states in our DFT code (260 atoms): 219 s on 32 vCPUs (AMD EPYC).", "HSE06 relaxation in our DFT code (520 atoms): 54 s on one H200."]}